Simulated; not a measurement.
{"formula": "Bi2OS2", "space_group": "P4/nmm", "property": "thermal expansion", "method": {"name": "the quasi-harmonic approximation to first order (Grüneisen's relation), by finite displacements in r²SCAN+rVV10", "program": "The DFT code for the forces and stresses, with our own scripts for the phonons and their sums", "known_error": "In our test of r²SCAN+rVV10 on four simple layered crystals, none of them a halide, a metal or a magnet, the mean coefficient was up to 15% from the measured one, and an axis's up to a third."}, "notes": ["The phonons are frozen waves at the 10 distinct wavevectors of a superlattice 15.8 Å across, in supercells of up to 40 atoms, with the crystal pulled and pushed by up to 0.8%. The modes that bend and part the layers lie in a small part of the zone, so our own scripts interpolate the force constants to a dense mesh, leaving out the long-range field of any polar mode.", "The modes and the stiffness are kept as at 0 K, so above 300 K a real crystal's coefficient usually rises further than these do.", "The full quasi-harmonic approximation, which lets the crystal soften as it swells, tends to overshoot in insulators. Here the full approximation takes each frequency as a straight line in the strain. In our test on seven cubic crystals, a fifth to a third of its rise over the first-order value came from that simplification.", "The listed modes are at the volume of 0 K, and their Grüneisen parameters are for pressure from all sides. A single mode's is less sure than a group's, above all at a low frequency.", "Left out are defects, melting and other changes of phase, and any anharmonicity beyond the modes' shift with strain.", "A mean coefficient is over the directions, and at one temperature unless a range is named. The bulk moduli are Reuss's bound. Those at 0 and 300 K are the static lattice's at those temperatures' volumes, so they have only the softening that comes from swelling. The modes are grouped by frequency, and their Grüneisen parameters are weighted by heat capacity. Those, the thermal pressures and any compliances are at the volume of 0 K with zero-point motion, and the mean coefficient is the thermal pressure over three times the modulus there.", "Wavevectors q are in the reciprocal axes of the conventional cell.", "The vibrations are calculated without spin–orbit coupling, which can shift them with such heavy atoms.", "The remaining notes are on the crystal's structure and ground state.", "The ground state's two gaps alone don't show whether spin–orbit coupling has inverted the bands.", "Without spin–orbit coupling, the gap in r²SCAN+rVV10 of a compound of Pb, Bi or Po can be far wider than the real one, as it is in PbTe and Bi₂Te₃.", "With spin–orbit coupling a gap in r²SCAN+rVV10 is usually too narrow, unless the bands are inverted, so it needn't be nearer the real one than the gap without."], "caution": "Some of these results are doubtful; see the notes after them.", "values": {"mean_linear_expansion_at_300_K_1e-6_per_K": 15.0, "expansion_by_axis_at_300_K_1e-6_per_K": {"a": 16.0, "b": 16.0, "c": 13.1}, "thermal_pressure_by_axis_at_300_K_MPa_per_K": {"a": 4.0, "b": 4.0, "c": 2.3}, "compliances_at_0_K_per_TPa": {"S11 + S12": 5.22, "S13": -2.21, "S33": 13.6}, "mean_linear_expansion_by_temperature_1e-6_per_K": {"100 K": 11.1, "200 K": 14.1, "300 K": 15.0, "400 K": 15.4, "500 K": 15.6, "700 K": 15.7, "1000 K": 15.8, "1300 K": null}, "mean_linear_expansion_from_300_to_1000_K_1e-6_per_K": 15.6, "fully_quasi_harmonic_expansion_at_300_K_1e-6_per_K": 17.0, "mean_gruneisen_parameter_at_300_K": 1.7, "mean_frequency_by_third_of_the_modes_cm-1": {"lowest": 66, "middle": 146, "highest": 331}, "gruneisen_parameter_by_third_of_the_modes": {"lowest": 2.0, "middle": 1.8, "highest": 1.1}, "part_of_mean_expansion_by_third_of_the_modes_1e-6_per_K": {"lowest": 6.4, "middle": 5.7, "highest": 2.9}, "thermal_pressure_at_300_K_MPa_per_K": 3.0, "zero_point_swelling_percent_of_volume": 0.51, "volume_at_300_K_Å3_per_atom": 22.01, "density_at_300_K_g_per_cm3": 7.51, "static_bulk_modulus_GPa": 68, "bulk_modulus_at_0_K_GPa": 66, "bulk_modulus_at_300_K_GPa": 63, "heat_capacity_at_constant_pressure_at_300_K_J_per_K_mol_atoms": 23.5, "specific_heat_at_300_K_J_per_g_K": 0.236, "calculated_wavevectors": [{"at": "Γ", "modes_as_cm-1_and_gruneisen_parameter": [[24, 4.1], [24, 4.1], [28, 6.2], [28, 6.2], [53, 28.0], [53, 28.0], [59, 2.8], [59, 2.8], [65, 1.6], [70, 3.9], [74, 14.0], [74, 14.0], [119, 2.6], [119, 2.6], [130, 1.2], [131, 0.9], [137, 2.1], [137, 2.1], [153, 0.5], [259, 1.47], [259, 1.47], [293, 0.9], [356, 0.83], [376, 0.8], [416, 0.93], [416, 0.93], [481, 0.64]]}, {"at": "Z", "modes_as_cm-1_and_gruneisen_parameter": [[12, 9.0], [12, 9.0], [21, 2.1], [21, 2.1], [27, 7.4], [27, 7.4], [32, 3.9], [50, 1.2], [56, 9.1], [56, 9.1], [58, 19.0], [58, 19.0], [73, 15.0], [73, 15.0], [83, 2.9], [120, 2.6], [120, 2.6], [134, 0.7], [136, 2.1], [136, 2.1], [148, 1.0], [160, 1.4], [259, 1.47], [259, 1.47], [354, 0.81], [358, 0.87], [376, 0.8], [416, 0.92], [416, 0.92], [511, 0.69]]}, {"at": "q = (1/4, 0, 1/4)", "modes_as_cm-1_and_gruneisen_parameter": [[37, 1.3], [43, 2.9], [47, 3.4], [49, 3.4], [51, 0.9], [60, 2.6], [62, 1.6], [77, 1.8], [88, 1.2], [90, 2.0], [106, 1.6], [122, 1.1], [124, 1.6], [134, 2.3], [139, 0.9], [145, 2.1], [156, 1.3], [174, 1.48], [204, 2.23], [206, 2.03], [230, 1.76], [235, 1.63], [295, 1.04], [296, 1.26], [313, 1.02], [367, 0.85], [392, 0.69], [397, 0.94], [402, 0.95], [443, 0.66]]}, {"at": "X", "modes_as_cm-1_and_gruneisen_parameter": [[56, 2.8], [56, 2.8], [60, 0.8], [60, 0.8], [62, 2.9], [62, 2.9], [72, 1.6], [72, 1.6], [106, 2.6], [106, 2.6], [128, 0.8], [128, 0.8], [137, 1.3], [137, 1.3], [150, 2.1], [150, 2.1], [172, 1.15], [172, 1.15], [246, 1.5], [246, 1.5], [259, 1.37], [259, 1.37], [312, 1.08], [312, 1.08], [359, 1.04], [359, 1.04], [364, 0.91], [364, 0.91], [401, 0.74], [401, 0.74]]}, {"at": "R", "modes_as_cm-1_and_gruneisen_parameter": [[56, 2.8], [56, 2.8], [60, 1.2], [60, 1.2], [63, 2.8], [63, 2.8], [72, 1.0], [72, 1.0], [108, 2.9], [108, 2.9], [129, 0.7], [129, 0.7], [139, 1.4], [139, 1.4], [151, 2.1], [151, 2.1], [172, 1.12], [172, 1.12], [246, 1.49], [246, 1.49], [260, 1.36], [260, 1.36], [311, 1.08], [311, 1.08], [359, 1.03], [359, 1.03], [364, 0.91], [364, 0.91], [400, 0.74], [400, 0.74]]}, {"at": "q = (1/4, 1/4, 0)", "modes_as_cm-1_and_gruneisen_parameter": [[49, 1.8], [49, 2.8], [53, 0.4], [53, 0.7], [56, 1.8], [63, 1.6], [86, 1.7], [87, 1.9], [100, 1.6], [101, 1.9], [110, 1.1], [116, 2.3], [119, 6.2], [121, 1.4], [126, 4.7], [138, 2.1], [144, 0.8], [155, 1.6], [162, 1.3], [172, 1.37], [240, 1.58], [246, 1.48], [248, 1.45], [301, 1.08], [309, 1.13], [355, 0.87], [359, 0.98], [380, 0.96], [431, 0.68], [448, 0.71]]}, {"at": "q = (1/4, 1/4, 1/2)", "modes_as_cm-1_and_gruneisen_parameter": [[49, 1.8], [50, 2.8], [54, 0.6], [55, 0.3], [55, 1.7], [60, 1.8], [82, 1.6], [93, 2.1], [100, 2.3], [100, 1.3], [110, 1.1], [117, 2.2], [119, 6.2], [121, 1.4], [126, 4.5], [139, 2.2], [143, 0.7], [154, 1.6], [161, 1.3], [173, 1.41], [240, 1.58], [245, 1.5], [248, 1.43], [300, 1.14], [309, 1.07], [355, 0.87], [359, 0.98], [380, 0.96], [431, 0.68], [449, 0.71]]}, {"at": "q = (1/2, 1/4, 1/4)", "modes_as_cm-1_and_gruneisen_parameter": [[53, 2.0], [53, 2.0], [66, 1.9], [66, 1.9], [70, 1.8], [70, 1.8], [74, 1.9], [74, 1.9], [100, 1.1], [100, 1.1], [118, 1.8], [118, 1.8], [140, 0.9], [140, 0.9], [163, 1.6], [163, 1.6], [171, 1.24], [171, 1.24], [203, 2.09], [203, 2.09], [223, 1.68], [223, 1.68], [286, 1.22], [286, 1.22], [309, 1.14], [309, 1.14], [345, 1.0], [345, 1.0], [445, 0.7], [445, 0.7]]}, {"at": "M", "modes_as_cm-1_and_gruneisen_parameter": [[60, 3.4], [60, 3.4], [60, 0.8], [60, 0.8], [65, 2.7], [65, 2.7], [69, 1.4], [69, 1.4], [88, 0.8], [88, 0.8], [117, 5.6], [117, 5.6], [123, 1.9], [123, 1.9], [132, 3.9], [132, 3.9], [148, 0.3], [148, 0.3], [169, 1.3], [169, 1.3], [178, 1.46], [178, 1.46], [238, 1.32], [238, 1.32], [311, 1.21], [311, 1.21], [316, 1.18], [316, 1.18], [466, 0.68], [466, 0.68]]}, {"at": "A", "modes_as_cm-1_and_gruneisen_parameter": [[60, 0.8], [60, 0.8], [61, 3.9], [61, 3.9], [65, 1.9], [65, 1.9], [70, 1.8], [70, 1.8], [89, 0.8], [89, 0.8], [117, 5.5], [117, 5.5], [122, 1.8], [122, 1.8], [132, 3.8], [132, 3.8], [148, 0.3], [148, 0.3], [169, 1.3], [169, 1.3], [177, 1.46], [177, 1.46], [238, 1.32], [238, 1.32], [311, 1.21], [311, 1.21], [316, 1.19], [316, 1.19], [466, 0.68], [466, 0.68]]}]}, "structure": {"origin_choice": 2, "cell": {"a": 3.948, "c": 13.912}, "sites": [["Bi", "2c", 0.25, 0.25, 0.0898], ["Bi", "2c", 0.25, 0.25, 0.6331], ["O", "2a", 0.75, 0.25, 0], ["S", "2c", 0.25, 0.25, 0.3924], ["S", "2c", 0.25, 0.25, 0.813]], "relaxed_in": "r²SCAN+rVV10", "starting_structure": "a calculated one from the Materials Project"}, "ground_state": {"method": "r²SCAN+rVV10", "program": "dft", "energy_above_hull_meV_per_atom": 0, "magnetic_order": "none"}, "notes_on_the_results": {"notes": ["As a check, a set that samples the zone more coarsely (the 8 distinct wavevectors of a superlattice 11.2 Å across, in supercells of up to 40 atoms) gives a mean coefficient of 16.0 × 10⁻⁶/K and a mean Grüneisen parameter of 1.80. Along an axis the two sets' coefficients differ by up to 1.0 × 10⁻⁶/K.", "By 1300 K its length along an axis has changed by over 1.7%, beyond which this first-order theory isn't trusted. At face value, and if the crystal stays solid, its mean coefficient is 15.9 × 10⁻⁶/K at 1300 K, which isn't counted as a result.", "In the coarser set of wavevectors, the Grüneisen parameters of the groups of modes differ by up to 0.23, and their mean frequencies by up to 2%.", "No mode at these wavevectors has a negative Grüneisen parameter.", "In DFT the crystal has no imaginary mode at the wavevectors that were calculated for these numbers, at the volume that it has at rest. It is stable throughout the zone in the learned potentials PET-OMAD, PET-MAD and PET-OMat, on structures that the potentials relaxed and DFT didn't.", "A separate calculation of its harmonic spectrum, by frozen waves, found no imaginary mode at its own wavevectors."]}, "run_times": {"this_property": ["The learned potential PET-OMAD, relaxation, and quasi-harmonic phonons in supercells (10-atom unit cell): 1.9 min on 4 vCPUs (AMD EPYC).", "The learned potential PET-MAD, relaxation, and quasi-harmonic phonons in supercells (10-atom unit cell): 3.3 min on 4 vCPUs (AMD EPYC).", "The learned potential PET-OMat, relaxation, and quasi-harmonic phonons in supercells (10-atom unit cell): 2.2 min on 4 vCPUs (AMD EPYC).", "r²SCAN+rVV10 single point, 18 runs (10 atoms, 128 k-points): 11 to 15 s each on 4 vCPUs (AMD EPYC), summing to 4.0 min.", "r²SCAN+rVV10 single point, 324 runs: from 7 s (10 atoms, 112 k-points) to 95 s (40 atoms, 36 k-points) on 16 vCPUs (AMD EPYC), summing to 3.6 h.", "Together these used 58 vCPU-hours."]}}